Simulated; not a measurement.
{"formula": "RbCuMnSe2", "space_group": "I-4m2", "property": "electric field gradients and quadrupole couplings", "method": {"name": "r²SCAN", "program": "dft", "known_error": "In our tests on 74 crystals, none a known magnet or with a U, 83 quadrupole couplings lay typically 10% from the measured ones, but small ones can be far off, and in four salts with nearly degenerate d orbitals Fe's Mössbauer splittings were mostly 1.6 to 3 times too large."}, "notes": ["The gradients are for atoms at rest. Vzz is the tensor's principal value of largest size. A coupling is the size of eQVzz/h, for the isotope's tabulated quadrupole moment Q (Stone, IAEA, INDC(NDS)-0833, 2021).", "The gradients are those of the magnetic state, whose order, uneven filling of the orbitals or slight distortion can give a site a gradient or an asymmetry that the structure's symmetry forbids. Where it makes a site's atoms differ, the largest is given. An NQR line leaves out the hyperfine field of that order, which would split it.", "The remaining notes are on the crystal's structure and ground state.", "r²SCAN can choose the wrong magnetic order, or give one to a crystal that really has none."], "caution": "The crystal's structure or ground state is in some doubt; see the notes after the results.", "values": {"sites": {"Rb": {"Vzz_1e21_V_per_m2": -1.81, "asymmetry": 0.01, "isotope": "87Rb", "quadrupole_coupling_size_MHz": 5.84, "highest_NQR_line_MHz": 2.92}, "Cu": {"Vzz_1e21_V_per_m2": -0.3, "asymmetry": 0.01, "Vzz_axis": "along c", "isotope": "63Cu", "quadrupole_coupling_size_MHz": 1.6, "highest_NQR_line_MHz": 0.801}, "Mn": {"Vzz_1e21_V_per_m2": 1.04, "asymmetry": 0.0, "isotope": "55Mn", "quadrupole_coupling_size_MHz": 8.32, "highest_NQR_line_MHz": 2.5}, "Se": {"Vzz_1e21_V_per_m2": 4.1, "asymmetry": 0.51}}}, "structure": {"cell": {"a": 4.102, "c": 14.275}, "sites": [["Rb", "2a", 0, 0, 0], ["Cu", "2c", 0, 0.5, 0.25], ["Mn", "2d", 0, 0.5, 0.75], ["Se", "4e", 0, 0, 0.353]], "relaxed_in": "r²SCAN", "starting_structure": "a calculated one, made by putting other elements into a structure from the Materials Project or the Crystallography Open Database and relaxing it with the learned potential PET-OMat"}, "ground_state": {"method": "r²SCAN", "program": "dft", "energy_above_hull_meV_per_atom": 0, "magnetic_order": "antiferromagnetic"}, "notes_on_the_results": {"notes": ["By Löwdin's projections, Cu's d orbitals hold 9.85 electrons, and dxy + dx²−y² − (dxz + dyz)/2 − dz² is −0.01, with z along the axis of Vzz. These counts move charge from anions to cations, so they compare only between sites with like neighbours, and to about 0.03 electron. A positive imbalance makes Vzz more positive, but uneven p orbitals, which aren't counted, often outweigh it.", "The remaining notes are on the crystal's structure and ground state.", "Without a U, the gap in r²SCAN of a compound with moments on an open d shell can be several times too narrow."]}, "run_times": {"this_property": ["r²SCAN single point with electric field gradients (10 atoms, 160 k-points, spin-polarised): 1.9 min on 4 vCPUs (Intel Xeon).", "r²SCAN single point (10 atoms, 160 k-points, spin-polarised): 2.2 min on 4 vCPUs (Intel Xeon).", "Together these used 16 vCPU-minutes."]}}